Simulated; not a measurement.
{"series": "Trapped holes in amorphous Ga–Zn oxides", "what_changes": "Zn's share of the cations, and the rate of cooling where the members' names differ in it", "about": "These values are gathered from the members' own records, and the series may have further members that aren't given here. A pair of members is compared in the methods that have both. The methods disagree on it if two put it in opposite orders, each by more than any stated margin, and it's otherwise too close to tell if one is within that margin. Signs are counted likewise. A percentage is null where the mean size is within the margin. Agreement between methods doesn't show that they're right.", "quantities": [{"quantity": "the mean over sites of the level (+2/0) from the conduction edge, in eV", "methods_and_checks": ["Plane-wave PAW DFT in our DFT code, in periodic amorphous cells of about 72 metal atoms that a learned potential quenched and r²SCAN relaxed. r²SCAN found the structures, and the hybrids are single points there. DD-PBE0 has 1/ε∞ of exact exchange, and HISS is a double range-separated hybrid. Each site is an O that was chosen for having the largest share of its cell's highest filled level in r²SCAN. \"HSE06, relaxed\" is no single point, but has each structure converged again in HSE06. At each charge DFT relaxed starting structures about the site. Where a first round of those gave a form of the wanted sort, with an even number of electrons, a learned potential proposed more. The lowest form of that sort was taken, which needn't be the lowest in the cell. Where hops were searched, it then settled, step by step, into any lower minimum that it reaches with its charge kept, either over less than 0.2 eV or, if that minimum is no hop away, by a way no higher than its lowest hop. The film wasn't annealed about it. No atom comes or goes, and charge 0 is the perfect film. At +2 two O are bonded, as a peroxide. The first starts lay within about 3.5 Å of the chosen O, and were followed wherever they relaxed to. At +1 one hole is trapped, within 4.2 Å of the chosen O, and may lie on other atoms. A single hole counts as trapped if two atoms have at least 0.45 of its spin in r²SCAN, by Hirshfeld's moments. r²SCAN tends to spread a hole, and to distort the film too little about it. It may find none where a hybrid would, and the hybrids' single points may bind one too weakly. That, or a missed form, would make the correlation energy U too low. So a hole was also relaxed in HSE06 directly, with the metals pushed back from one O near the defect, and the spin set there. It began from r²SCAN's lowest minimum, or from the form with no hole, and r²SCAN's starts may include its result. In \"HSE06, relaxed\", levels and comparisons between sites take the lower of the two forms, unless that hole went over 4.2 Å away. Where it's over 0.1 eV the lower, those comparisons leave out the other methods' values that involve this charge, as a film's means always do. They leave out those values in every method where HSE06's hole didn't stay at the defect, and r²SCAN's lies over 0.2 eV above one that spread or went elsewhere. A formation energy has the Fermi level at the same method's conduction edge and has Kumagai and Oba's correction for a charge's images. A level (q/q′) is the Fermi level at which those charges' lowest forms tie. Unless they say otherwise, levels are counted from the same method's conduction edge in the perfect cell, with its atoms at rest, so a positive one is in the band. The valence edge is that cell's highest filled level, and a level under it means that the holes would rather be in the band. Two charges' forms may lie at different places, and what is calculated from both then includes the energy of that move. A site that has no such form, as one that traps nothing, has no value. Two sites that lead to one form count once. The methods share their sites, so they can agree on a difference that is only the sites' scatter. At 30 sites of ten such defects in three compositions, r²SCAN's search was repeated with up to twice the starts and other random shakes. Of their 55 forms, 51 kept their energy within 0.05 eV. The other four differed by 0.3 to 0.5 eV (20 to 35% of r²SCAN's mean gap), two each way, so a search can miss a lower form. In cells four times as large, relaxed again in r²SCAN at the lower cutoff and with no new search, 55 formation energies moved by 0.13 eV, and 39 levels by 0.12 (root mean squares; both about 9% of that gap). Those of charged added O, of two holes and of two trapped electrons moved by up to 0.5. One lone hole spread further there. At the same structures, 16 r²SCAN levels differed in VASP by 0.04 eV, and 47 formation energies by 0.08 (root mean squares; 3 and 6% of that gap). From each method's conduction edge, 27 two-electron levels of added O, and of N, F or Cl in an O's place, lay on average 0.60 eV higher in r²SCAN than in the RPA with G₀W₀'s edge, and 0.42 higher in HSE06 (20 and 14% of G₀W₀'s gap). DD-PBE0's and HISS's differed from the RPA's by 2 and 4% of it (root mean squares). No energy or level of this defect in an amorphous film was compared with a measurement, so those and their trends with composition are unchecked. We found no sound measured energy of a peroxide of In, Ga or Zn. In crystals, the enthalpies of making Li₂O₂, SrO₂ and BaO₂ from their metals' oxides and O₂ were compared with measured ones, at 298 K and with r²SCAN's harmonic modes. HSE06's were too high by 0.29 eV for each added O (a root mean square; 49% of their size), which misses our bar of 0.2 eV, DD-PBE0's by 49%, HISS's by 41% and r²SCAN's by 27%. HSE06's changes between metals were off by 17% of the measured changes, within our bar of 50%. In crystalline β-Ga₂O₃ a spin resonance is put down to a hole that traps itself on one O, though that is disputed. r²SCAN's search found none there, which is a miss. HSE06's direct relaxation was added after that, and so doesn't count, but traps one, with its level 0.14 eV (3% of the gap) over the valence edge. HSE06's gap of amorphous InGaZnO₄ is 21% under measured ones, and DD-PBE0's and HISS's are 8 to 9% over."], "members": [{"member": "In:Ga:Zn = 0:1:0, cooled at 10 K/ps", "note": "Over 8 of 8 sites, with a standard error of about 0.08.", "r²SCAN": -2.19, "HSE06": -2.42, "DD-PBE0": -2.97, "HISS": -2.89, "HSE06, relaxed": -2.44}, {"member": "In:Ga:Zn = 0:5:1, cooled at 10 K/ps", "note": "Over 8 of 8 sites, with a standard error of about 0.04.", "r²SCAN": -2.31, "HSE06": -2.56, "DD-PBE0": -3.12, "HISS": -3.03, "HSE06, relaxed": -2.57}, {"member": "In:Ga:Zn = 0:2:1, cooled at 10 K/ps", "note": "Over 8 of 8 sites, with a standard error of about 0.06.", "r²SCAN": -2.14, "HSE06": -2.41, "DD-PBE0": -3.0, "HISS": -2.9, "HSE06, relaxed": -2.43}, {"member": "In:Ga:Zn = 0:1:1, cooled at 10 K/ps", "note": "Over 8 of 8 sites, with a standard error of about 0.08.", "r²SCAN": -1.95, "HSE06": -2.21, "DD-PBE0": -2.76, "HISS": -2.67, "HSE06, relaxed": -2.22}, {"member": "In:Ga:Zn = 0:1:2, cooled at 30 K/ps", "note": "Over 7 of 7 sites, with a standard error of about 0.10.", "r²SCAN": -1.9, "HSE06": -2.16, "DD-PBE0": -2.68, "HISS": -2.58, "HSE06, relaxed": -2.17}, {"member": "In:Ga:Zn = 0:1:5, cooled at 30 K/ps", "note": "Over 7 of 7 sites, with a standard error of about 0.08.", "r²SCAN": -1.57, "HSE06": -1.83, "DD-PBE0": -2.3, "HISS": -2.28, "HSE06, relaxed": -1.84}], "agreement": {"margin": 0.15, "all methods": {"on_each_member's_sign": {"agree": 6, "disagree": 0}, "on_each_pair's_order": {"agree": 11, "disagree": 0, "too_close_to_tell": 4}}, "HSE06 against r²SCAN": {"on_each_member's_sign": {"agree": 6, "disagree": 0}, "on_each_pair's_order": {"agree": 11, "disagree": 0, "too_close_to_tell": 4}, "mean_difference": -0.255, "mean_absolute_difference_as_percent_of_the_mean_size": 12.7, "mean_absolute_difference_in_changes_between_members_as_percent_of_their_mean_size": 4.8}, "DD-PBE0 against r²SCAN": {"on_each_member's_sign": {"agree": 6, "disagree": 0}, "on_each_pair's_order": {"agree": 11, "disagree": 0, "too_close_to_tell": 4}, "mean_difference": -0.795, "mean_absolute_difference_as_percent_of_the_mean_size": 39.6, "mean_absolute_difference_in_changes_between_members_as_percent_of_their_mean_size": 16.2}, "HISS against r²SCAN": {"on_each_member's_sign": {"agree": 6, "disagree": 0}, "on_each_pair's_order": {"agree": 11, "disagree": 0, "too_close_to_tell": 4}, "mean_difference": -0.715, "mean_absolute_difference_as_percent_of_the_mean_size": 35.6, "mean_absolute_difference_in_changes_between_members_as_percent_of_their_mean_size": 9.9}, "HSE06, relaxed against r²SCAN": {"on_each_member's_sign": {"agree": 6, "disagree": 0}, "on_each_pair's_order": {"agree": 11, "disagree": 0, "too_close_to_tell": 4}, "mean_difference": -0.268, "mean_absolute_difference_as_percent_of_the_mean_size": 13.3, "mean_absolute_difference_in_changes_between_members_as_percent_of_their_mean_size": 4.8}}}, {"quantity": "the mean over sites of the level (+2/+1) from the conduction edge, in eV", "methods_and_checks": ["Plane-wave PAW DFT in our DFT code, in periodic amorphous cells of about 72 metal atoms that a learned potential quenched and r²SCAN relaxed. r²SCAN found the structures, and the hybrids are single points there. DD-PBE0 has 1/ε∞ of exact exchange, and HISS is a double range-separated hybrid. Each site is an O that was chosen for having the largest share of its cell's highest filled level in r²SCAN. \"HSE06, relaxed\" is no single point, but has each structure converged again in HSE06. At each charge DFT relaxed starting structures about the site. Where a first round of those gave a form of the wanted sort, with an even number of electrons, a learned potential proposed more. The lowest form of that sort was taken, which needn't be the lowest in the cell. Where hops were searched, it then settled, step by step, into any lower minimum that it reaches with its charge kept, either over less than 0.2 eV or, if that minimum is no hop away, by a way no higher than its lowest hop. The film wasn't annealed about it. No atom comes or goes, and charge 0 is the perfect film. At +2 two O are bonded, as a peroxide. The first starts lay within about 3.5 Å of the chosen O, and were followed wherever they relaxed to. At +1 one hole is trapped, within 4.2 Å of the chosen O, and may lie on other atoms. A single hole counts as trapped if two atoms have at least 0.45 of its spin in r²SCAN, by Hirshfeld's moments. r²SCAN tends to spread a hole, and to distort the film too little about it. It may find none where a hybrid would, and the hybrids' single points may bind one too weakly. That, or a missed form, would make the correlation energy U too low. So a hole was also relaxed in HSE06 directly, with the metals pushed back from one O near the defect, and the spin set there. It began from r²SCAN's lowest minimum, or from the form with no hole, and r²SCAN's starts may include its result. In \"HSE06, relaxed\", levels and comparisons between sites take the lower of the two forms, unless that hole went over 4.2 Å away. Where it's over 0.1 eV the lower, those comparisons leave out the other methods' values that involve this charge, as a film's means always do. They leave out those values in every method where HSE06's hole didn't stay at the defect, and r²SCAN's lies over 0.2 eV above one that spread or went elsewhere. A formation energy has the Fermi level at the same method's conduction edge and has Kumagai and Oba's correction for a charge's images. A level (q/q′) is the Fermi level at which those charges' lowest forms tie. Unless they say otherwise, levels are counted from the same method's conduction edge in the perfect cell, with its atoms at rest, so a positive one is in the band. The valence edge is that cell's highest filled level, and a level under it means that the holes would rather be in the band. Two charges' forms may lie at different places, and what is calculated from both then includes the energy of that move. A site that has no such form, as one that traps nothing, has no value. Two sites that lead to one form count once. The methods share their sites, so they can agree on a difference that is only the sites' scatter. At 30 sites of ten such defects in three compositions, r²SCAN's search was repeated with up to twice the starts and other random shakes. Of their 55 forms, 51 kept their energy within 0.05 eV. The other four differed by 0.3 to 0.5 eV (20 to 35% of r²SCAN's mean gap), two each way, so a search can miss a lower form. In cells four times as large, relaxed again in r²SCAN at the lower cutoff and with no new search, 55 formation energies moved by 0.13 eV, and 39 levels by 0.12 (root mean squares; both about 9% of that gap). Those of charged added O, of two holes and of two trapped electrons moved by up to 0.5. One lone hole spread further there. At the same structures, 16 r²SCAN levels differed in VASP by 0.04 eV, and 47 formation energies by 0.08 (root mean squares; 3 and 6% of that gap). From each method's conduction edge, 27 two-electron levels of added O, and of N, F or Cl in an O's place, lay on average 0.60 eV higher in r²SCAN than in the RPA with G₀W₀'s edge, and 0.42 higher in HSE06 (20 and 14% of G₀W₀'s gap). DD-PBE0's and HISS's differed from the RPA's by 2 and 4% of it (root mean squares). No energy or level of this defect in an amorphous film was compared with a measurement, so those and their trends with composition are unchecked. We found no sound measured energy of a peroxide of In, Ga or Zn. In crystals, the enthalpies of making Li₂O₂, SrO₂ and BaO₂ from their metals' oxides and O₂ were compared with measured ones, at 298 K and with r²SCAN's harmonic modes. HSE06's were too high by 0.29 eV for each added O (a root mean square; 49% of their size), which misses our bar of 0.2 eV, DD-PBE0's by 49%, HISS's by 41% and r²SCAN's by 27%. HSE06's changes between metals were off by 17% of the measured changes, within our bar of 50%. In crystalline β-Ga₂O₃ a spin resonance is put down to a hole that traps itself on one O, though that is disputed. r²SCAN's search found none there, which is a miss. HSE06's direct relaxation was added after that, and so doesn't count, but traps one, with its level 0.14 eV (3% of the gap) over the valence edge. HSE06's gap of amorphous InGaZnO₄ is 21% under measured ones, and DD-PBE0's and HISS's are 8 to 9% over."], "members": [{"member": "In:Ga:Zn = 0:1:0, cooled at 10 K/ps", "note": "Over 8 of 8 sites, with a standard error of about 0.12.", "HSE06, relaxed": -2.1}, {"member": "In:Ga:Zn = 0:5:1, cooled at 10 K/ps", "note": "Over 8 of 8 sites, with a standard error of about 0.10.", "HSE06, relaxed": -2.28}, {"member": "In:Ga:Zn = 0:2:1, cooled at 10 K/ps", "note": "Over 8 of 8 sites, with a standard error of about 0.10.", "HSE06, relaxed": -2.14}, {"member": "In:Ga:Zn = 0:1:1, cooled at 10 K/ps", "note": "Over 8 of 8 sites, with a standard error of about 0.13.", "HSE06, relaxed": -1.9}, {"member": "In:Ga:Zn = 0:1:2, cooled at 30 K/ps", "note": "Over 6 of 7 sites, with a standard error of about 0.20.", "HSE06, relaxed": -2.05}, {"member": "In:Ga:Zn = 0:1:5, cooled at 30 K/ps", "note": "Over 7 of 7 sites, with a standard error of about 0.16.", "HSE06, relaxed": -1.47}]}, {"quantity": "the mean over sites of the level (+1/0) from the conduction edge, in eV", "methods_and_checks": ["Plane-wave PAW DFT in our DFT code, in periodic amorphous cells of about 72 metal atoms that a learned potential quenched and r²SCAN relaxed. r²SCAN found the structures, and the hybrids are single points there. DD-PBE0 has 1/ε∞ of exact exchange, and HISS is a double range-separated hybrid. Each site is an O that was chosen for having the largest share of its cell's highest filled level in r²SCAN. \"HSE06, relaxed\" is no single point, but has each structure converged again in HSE06. At each charge DFT relaxed starting structures about the site. Where a first round of those gave a form of the wanted sort, with an even number of electrons, a learned potential proposed more. The lowest form of that sort was taken, which needn't be the lowest in the cell. Where hops were searched, it then settled, step by step, into any lower minimum that it reaches with its charge kept, either over less than 0.2 eV or, if that minimum is no hop away, by a way no higher than its lowest hop. The film wasn't annealed about it. No atom comes or goes, and charge 0 is the perfect film. At +2 two O are bonded, as a peroxide. The first starts lay within about 3.5 Å of the chosen O, and were followed wherever they relaxed to. At +1 one hole is trapped, within 4.2 Å of the chosen O, and may lie on other atoms. A single hole counts as trapped if two atoms have at least 0.45 of its spin in r²SCAN, by Hirshfeld's moments. r²SCAN tends to spread a hole, and to distort the film too little about it. It may find none where a hybrid would, and the hybrids' single points may bind one too weakly. That, or a missed form, would make the correlation energy U too low. So a hole was also relaxed in HSE06 directly, with the metals pushed back from one O near the defect, and the spin set there. It began from r²SCAN's lowest minimum, or from the form with no hole, and r²SCAN's starts may include its result. In \"HSE06, relaxed\", levels and comparisons between sites take the lower of the two forms, unless that hole went over 4.2 Å away. Where it's over 0.1 eV the lower, those comparisons leave out the other methods' values that involve this charge, as a film's means always do. They leave out those values in every method where HSE06's hole didn't stay at the defect, and r²SCAN's lies over 0.2 eV above one that spread or went elsewhere. A formation energy has the Fermi level at the same method's conduction edge and has Kumagai and Oba's correction for a charge's images. A level (q/q′) is the Fermi level at which those charges' lowest forms tie. Unless they say otherwise, levels are counted from the same method's conduction edge in the perfect cell, with its atoms at rest, so a positive one is in the band. The valence edge is that cell's highest filled level, and a level under it means that the holes would rather be in the band. Two charges' forms may lie at different places, and what is calculated from both then includes the energy of that move. A site that has no such form, as one that traps nothing, has no value. Two sites that lead to one form count once. The methods share their sites, so they can agree on a difference that is only the sites' scatter. At 30 sites of ten such defects in three compositions, r²SCAN's search was repeated with up to twice the starts and other random shakes. Of their 55 forms, 51 kept their energy within 0.05 eV. The other four differed by 0.3 to 0.5 eV (20 to 35% of r²SCAN's mean gap), two each way, so a search can miss a lower form. In cells four times as large, relaxed again in r²SCAN at the lower cutoff and with no new search, 55 formation energies moved by 0.13 eV, and 39 levels by 0.12 (root mean squares; both about 9% of that gap). Those of charged added O, of two holes and of two trapped electrons moved by up to 0.5. One lone hole spread further there. At the same structures, 16 r²SCAN levels differed in VASP by 0.04 eV, and 47 formation energies by 0.08 (root mean squares; 3 and 6% of that gap). From each method's conduction edge, 27 two-electron levels of added O, and of N, F or Cl in an O's place, lay on average 0.60 eV higher in r²SCAN than in the RPA with G₀W₀'s edge, and 0.42 higher in HSE06 (20 and 14% of G₀W₀'s gap). DD-PBE0's and HISS's differed from the RPA's by 2 and 4% of it (root mean squares). No energy or level of this defect in an amorphous film was compared with a measurement, so those and their trends with composition are unchecked. We found no sound measured energy of a peroxide of In, Ga or Zn. In crystals, the enthalpies of making Li₂O₂, SrO₂ and BaO₂ from their metals' oxides and O₂ were compared with measured ones, at 298 K and with r²SCAN's harmonic modes. HSE06's were too high by 0.29 eV for each added O (a root mean square; 49% of their size), which misses our bar of 0.2 eV, DD-PBE0's by 49%, HISS's by 41% and r²SCAN's by 27%. HSE06's changes between metals were off by 17% of the measured changes, within our bar of 50%. In crystalline β-Ga₂O₃ a spin resonance is put down to a hole that traps itself on one O, though that is disputed. r²SCAN's search found none there, which is a miss. HSE06's direct relaxation was added after that, and so doesn't count, but traps one, with its level 0.14 eV (3% of the gap) over the valence edge. HSE06's gap of amorphous InGaZnO₄ is 21% under measured ones, and DD-PBE0's and HISS's are 8 to 9% over."], "members": [{"member": "In:Ga:Zn = 0:1:0, cooled at 10 K/ps", "note": "Over 8 of 8 sites, with a standard error of about 0.08.", "HSE06, relaxed": -2.79}, {"member": "In:Ga:Zn = 0:5:1, cooled at 10 K/ps", "note": "Over 8 of 8 sites, with a standard error of about 0.10.", "HSE06, relaxed": -2.86}, {"member": "In:Ga:Zn = 0:2:1, cooled at 10 K/ps", "note": "Over 8 of 8 sites, with a standard error of about 0.07.", "HSE06, relaxed": -2.71}, {"member": "In:Ga:Zn = 0:1:1, cooled at 10 K/ps", "note": "Over 8 of 8 sites, with a standard error of about 0.10.", "HSE06, relaxed": -2.54}, {"member": "In:Ga:Zn = 0:1:2, cooled at 30 K/ps", "note": "Over 6 of 7 sites, with a standard error of about 0.06.", "HSE06, relaxed": -2.41}, {"member": "In:Ga:Zn = 0:1:5, cooled at 30 K/ps", "note": "Over 7 of 7 sites, with a standard error of about 0.06.", "HSE06, relaxed": -2.2}]}, {"quantity": "the mean over sites of the level (+2/0) over the valence edge, in eV", "methods_and_checks": ["Plane-wave PAW DFT in our DFT code, in periodic amorphous cells of about 72 metal atoms that a learned potential quenched and r²SCAN relaxed. r²SCAN found the structures, and the hybrids are single points there. DD-PBE0 has 1/ε∞ of exact exchange, and HISS is a double range-separated hybrid. Each site is an O that was chosen for having the largest share of its cell's highest filled level in r²SCAN. \"HSE06, relaxed\" is no single point, but has each structure converged again in HSE06. At each charge DFT relaxed starting structures about the site. Where a first round of those gave a form of the wanted sort, with an even number of electrons, a learned potential proposed more. The lowest form of that sort was taken, which needn't be the lowest in the cell. Where hops were searched, it then settled, step by step, into any lower minimum that it reaches with its charge kept, either over less than 0.2 eV or, if that minimum is no hop away, by a way no higher than its lowest hop. The film wasn't annealed about it. No atom comes or goes, and charge 0 is the perfect film. At +2 two O are bonded, as a peroxide. The first starts lay within about 3.5 Å of the chosen O, and were followed wherever they relaxed to. At +1 one hole is trapped, within 4.2 Å of the chosen O, and may lie on other atoms. A single hole counts as trapped if two atoms have at least 0.45 of its spin in r²SCAN, by Hirshfeld's moments. r²SCAN tends to spread a hole, and to distort the film too little about it. It may find none where a hybrid would, and the hybrids' single points may bind one too weakly. That, or a missed form, would make the correlation energy U too low. So a hole was also relaxed in HSE06 directly, with the metals pushed back from one O near the defect, and the spin set there. It began from r²SCAN's lowest minimum, or from the form with no hole, and r²SCAN's starts may include its result. In \"HSE06, relaxed\", levels and comparisons between sites take the lower of the two forms, unless that hole went over 4.2 Å away. Where it's over 0.1 eV the lower, those comparisons leave out the other methods' values that involve this charge, as a film's means always do. They leave out those values in every method where HSE06's hole didn't stay at the defect, and r²SCAN's lies over 0.2 eV above one that spread or went elsewhere. A formation energy has the Fermi level at the same method's conduction edge and has Kumagai and Oba's correction for a charge's images. A level (q/q′) is the Fermi level at which those charges' lowest forms tie. Unless they say otherwise, levels are counted from the same method's conduction edge in the perfect cell, with its atoms at rest, so a positive one is in the band. The valence edge is that cell's highest filled level, and a level under it means that the holes would rather be in the band. Two charges' forms may lie at different places, and what is calculated from both then includes the energy of that move. A site that has no such form, as one that traps nothing, has no value. Two sites that lead to one form count once. The methods share their sites, so they can agree on a difference that is only the sites' scatter. At 30 sites of ten such defects in three compositions, r²SCAN's search was repeated with up to twice the starts and other random shakes. Of their 55 forms, 51 kept their energy within 0.05 eV. The other four differed by 0.3 to 0.5 eV (20 to 35% of r²SCAN's mean gap), two each way, so a search can miss a lower form. In cells four times as large, relaxed again in r²SCAN at the lower cutoff and with no new search, 55 formation energies moved by 0.13 eV, and 39 levels by 0.12 (root mean squares; both about 9% of that gap). Those of charged added O, of two holes and of two trapped electrons moved by up to 0.5. One lone hole spread further there. At the same structures, 16 r²SCAN levels differed in VASP by 0.04 eV, and 47 formation energies by 0.08 (root mean squares; 3 and 6% of that gap). From each method's conduction edge, 27 two-electron levels of added O, and of N, F or Cl in an O's place, lay on average 0.60 eV higher in r²SCAN than in the RPA with G₀W₀'s edge, and 0.42 higher in HSE06 (20 and 14% of G₀W₀'s gap). DD-PBE0's and HISS's differed from the RPA's by 2 and 4% of it (root mean squares). No energy or level of this defect in an amorphous film was compared with a measurement, so those and their trends with composition are unchecked. We found no sound measured energy of a peroxide of In, Ga or Zn. In crystals, the enthalpies of making Li₂O₂, SrO₂ and BaO₂ from their metals' oxides and O₂ were compared with measured ones, at 298 K and with r²SCAN's harmonic modes. HSE06's were too high by 0.29 eV for each added O (a root mean square; 49% of their size), which misses our bar of 0.2 eV, DD-PBE0's by 49%, HISS's by 41% and r²SCAN's by 27%. HSE06's changes between metals were off by 17% of the measured changes, within our bar of 50%. In crystalline β-Ga₂O₃ a spin resonance is put down to a hole that traps itself on one O, though that is disputed. r²SCAN's search found none there, which is a miss. HSE06's direct relaxation was added after that, and so doesn't count, but traps one, with its level 0.14 eV (3% of the gap) over the valence edge. HSE06's gap of amorphous InGaZnO₄ is 21% under measured ones, and DD-PBE0's and HISS's are 8 to 9% over."], "members": [{"member": "In:Ga:Zn = 0:1:0, cooled at 10 K/ps", "note": "Over 8 of 8 sites, with a standard error of about 0.05.", "r²SCAN": 0.19, "HSE06": 1.11, "DD-PBE0": 1.86, "HISS": 1.7, "HSE06, relaxed": 1.12}, {"member": "In:Ga:Zn = 0:5:1, cooled at 10 K/ps", "note": "Over 8 of 8 sites, with a standard error of about 0.05.", "r²SCAN": -0.1, "HSE06": 0.87, "DD-PBE0": 1.62, "HISS": 1.37, "HSE06, relaxed": 0.89}, {"member": "In:Ga:Zn = 0:2:1, cooled at 10 K/ps", "note": "Over 8 of 8 sites, with a standard error of about 0.07.", "r²SCAN": -0.26, "HSE06": 0.69, "DD-PBE0": 1.44, "HISS": 1.15, "HSE06, relaxed": 0.7}, {"member": "In:Ga:Zn = 0:1:1, cooled at 10 K/ps", "note": "Over 8 of 8 sites, with a standard error of about 0.07.", "r²SCAN": -0.24, "HSE06": 0.73, "DD-PBE0": 1.45, "HISS": 1.19, "HSE06, relaxed": 0.75}, {"member": "In:Ga:Zn = 0:1:2, cooled at 30 K/ps", "note": "Over 7 of 7 sites, with a standard error of about 0.11.", "r²SCAN": -0.39, "HSE06": 0.57, "DD-PBE0": 1.27, "HISS": 1.05, "HSE06, relaxed": 0.59}, {"member": "In:Ga:Zn = 0:1:5, cooled at 30 K/ps", "note": "Over 7 of 7 sites, with a standard error of about 0.08.", "r²SCAN": -0.23, "HSE06": 0.7, "DD-PBE0": 1.31, "HISS": 1.14, "HSE06, relaxed": 0.72}], "agreement": {"margin": 0.16, "all methods": {"on_each_member's_sign": {"agree": 1, "disagree": 4, "too_close_to_tell": 1}, "on_each_pair's_order": {"agree": 6, "disagree": 0, "too_close_to_tell": 9}}, "HSE06 against r²SCAN": {"on_each_member's_sign": {"agree": 1, "disagree": 4, "too_close_to_tell": 1}, "on_each_pair's_order": {"agree": 6, "disagree": 0, "too_close_to_tell": 9}, "mean_difference": 0.95, "mean_absolute_difference_as_percent_of_the_mean_size": 404.3, "mean_absolute_difference_in_changes_between_members_as_percent_of_their_mean_size": 11.2}, "DD-PBE0 against r²SCAN": {"on_each_member's_sign": {"agree": 1, "disagree": 4, "too_close_to_tell": 1}, "on_each_pair's_order": {"agree": 6, "disagree": 0, "too_close_to_tell": 9}, "mean_difference": 1.66, "mean_absolute_difference_as_percent_of_the_mean_size": 707.8, "mean_absolute_difference_in_changes_between_members_as_percent_of_their_mean_size": 30.7}, "HISS against r²SCAN": {"on_each_member's_sign": {"agree": 1, "disagree": 4, "too_close_to_tell": 1}, "on_each_pair's_order": {"agree": 6, "disagree": 0, "too_close_to_tell": 9}, "mean_difference": 1.44, "mean_absolute_difference_as_percent_of_the_mean_size": 612.1, "mean_absolute_difference_in_changes_between_members_as_percent_of_their_mean_size": 26.3}, "HSE06, relaxed against r²SCAN": {"on_each_member's_sign": {"agree": 1, "disagree": 4, "too_close_to_tell": 1}, "on_each_pair's_order": {"agree": 6, "disagree": 0, "too_close_to_tell": 9}, "mean_difference": 0.967, "mean_absolute_difference_as_percent_of_the_mean_size": 411.3, "mean_absolute_difference_in_changes_between_members_as_percent_of_their_mean_size": 13.0}}}, {"quantity": "the mean over sites of the level (+2/+1) over the valence edge, in eV", "methods_and_checks": ["Plane-wave PAW DFT in our DFT code, in periodic amorphous cells of about 72 metal atoms that a learned potential quenched and r²SCAN relaxed. r²SCAN found the structures, and the hybrids are single points there. DD-PBE0 has 1/ε∞ of exact exchange, and HISS is a double range-separated hybrid. Each site is an O that was chosen for having the largest share of its cell's highest filled level in r²SCAN. \"HSE06, relaxed\" is no single point, but has each structure converged again in HSE06. At each charge DFT relaxed starting structures about the site. Where a first round of those gave a form of the wanted sort, with an even number of electrons, a learned potential proposed more. The lowest form of that sort was taken, which needn't be the lowest in the cell. Where hops were searched, it then settled, step by step, into any lower minimum that it reaches with its charge kept, either over less than 0.2 eV or, if that minimum is no hop away, by a way no higher than its lowest hop. The film wasn't annealed about it. No atom comes or goes, and charge 0 is the perfect film. At +2 two O are bonded, as a peroxide. The first starts lay within about 3.5 Å of the chosen O, and were followed wherever they relaxed to. At +1 one hole is trapped, within 4.2 Å of the chosen O, and may lie on other atoms. A single hole counts as trapped if two atoms have at least 0.45 of its spin in r²SCAN, by Hirshfeld's moments. r²SCAN tends to spread a hole, and to distort the film too little about it. It may find none where a hybrid would, and the hybrids' single points may bind one too weakly. That, or a missed form, would make the correlation energy U too low. So a hole was also relaxed in HSE06 directly, with the metals pushed back from one O near the defect, and the spin set there. It began from r²SCAN's lowest minimum, or from the form with no hole, and r²SCAN's starts may include its result. In \"HSE06, relaxed\", levels and comparisons between sites take the lower of the two forms, unless that hole went over 4.2 Å away. Where it's over 0.1 eV the lower, those comparisons leave out the other methods' values that involve this charge, as a film's means always do. They leave out those values in every method where HSE06's hole didn't stay at the defect, and r²SCAN's lies over 0.2 eV above one that spread or went elsewhere. A formation energy has the Fermi level at the same method's conduction edge and has Kumagai and Oba's correction for a charge's images. A level (q/q′) is the Fermi level at which those charges' lowest forms tie. Unless they say otherwise, levels are counted from the same method's conduction edge in the perfect cell, with its atoms at rest, so a positive one is in the band. The valence edge is that cell's highest filled level, and a level under it means that the holes would rather be in the band. Two charges' forms may lie at different places, and what is calculated from both then includes the energy of that move. A site that has no such form, as one that traps nothing, has no value. Two sites that lead to one form count once. The methods share their sites, so they can agree on a difference that is only the sites' scatter. At 30 sites of ten such defects in three compositions, r²SCAN's search was repeated with up to twice the starts and other random shakes. Of their 55 forms, 51 kept their energy within 0.05 eV. The other four differed by 0.3 to 0.5 eV (20 to 35% of r²SCAN's mean gap), two each way, so a search can miss a lower form. In cells four times as large, relaxed again in r²SCAN at the lower cutoff and with no new search, 55 formation energies moved by 0.13 eV, and 39 levels by 0.12 (root mean squares; both about 9% of that gap). Those of charged added O, of two holes and of two trapped electrons moved by up to 0.5. One lone hole spread further there. At the same structures, 16 r²SCAN levels differed in VASP by 0.04 eV, and 47 formation energies by 0.08 (root mean squares; 3 and 6% of that gap). From each method's conduction edge, 27 two-electron levels of added O, and of N, F or Cl in an O's place, lay on average 0.60 eV higher in r²SCAN than in the RPA with G₀W₀'s edge, and 0.42 higher in HSE06 (20 and 14% of G₀W₀'s gap). DD-PBE0's and HISS's differed from the RPA's by 2 and 4% of it (root mean squares). No energy or level of this defect in an amorphous film was compared with a measurement, so those and their trends with composition are unchecked. We found no sound measured energy of a peroxide of In, Ga or Zn. In crystals, the enthalpies of making Li₂O₂, SrO₂ and BaO₂ from their metals' oxides and O₂ were compared with measured ones, at 298 K and with r²SCAN's harmonic modes. HSE06's were too high by 0.29 eV for each added O (a root mean square; 49% of their size), which misses our bar of 0.2 eV, DD-PBE0's by 49%, HISS's by 41% and r²SCAN's by 27%. HSE06's changes between metals were off by 17% of the measured changes, within our bar of 50%. In crystalline β-Ga₂O₃ a spin resonance is put down to a hole that traps itself on one O, though that is disputed. r²SCAN's search found none there, which is a miss. HSE06's direct relaxation was added after that, and so doesn't count, but traps one, with its level 0.14 eV (3% of the gap) over the valence edge. HSE06's gap of amorphous InGaZnO₄ is 21% under measured ones, and DD-PBE0's and HISS's are 8 to 9% over."], "members": [{"member": "In:Ga:Zn = 0:1:0, cooled at 10 K/ps", "note": "Over 8 of 8 sites, with a standard error of about 0.10.", "HSE06, relaxed": 1.47}, {"member": "In:Ga:Zn = 0:5:1, cooled at 10 K/ps", "note": "Over 8 of 8 sites, with a standard error of about 0.12.", "HSE06, relaxed": 1.18}, {"member": "In:Ga:Zn = 0:2:1, cooled at 10 K/ps", "note": "Over 8 of 8 sites, with a standard error of about 0.14.", "HSE06, relaxed": 0.99}, {"member": "In:Ga:Zn = 0:1:1, cooled at 10 K/ps", "note": "Over 8 of 8 sites, with a standard error of about 0.14.", "HSE06, relaxed": 1.07}, {"member": "In:Ga:Zn = 0:1:2, cooled at 30 K/ps", "note": "Over 6 of 7 sites, with a standard error of about 0.23.", "HSE06, relaxed": 0.74}, {"member": "In:Ga:Zn = 0:1:5, cooled at 30 K/ps", "note": "Over 7 of 7 sites, with a standard error of about 0.17.", "HSE06, relaxed": 1.09}]}, {"quantity": "the mean over sites of the level (+1/0) over the valence edge, in eV", "methods_and_checks": ["Plane-wave PAW DFT in our DFT code, in periodic amorphous cells of about 72 metal atoms that a learned potential quenched and r²SCAN relaxed. r²SCAN found the structures, and the hybrids are single points there. DD-PBE0 has 1/ε∞ of exact exchange, and HISS is a double range-separated hybrid. Each site is an O that was chosen for having the largest share of its cell's highest filled level in r²SCAN. \"HSE06, relaxed\" is no single point, but has each structure converged again in HSE06. At each charge DFT relaxed starting structures about the site. Where a first round of those gave a form of the wanted sort, with an even number of electrons, a learned potential proposed more. The lowest form of that sort was taken, which needn't be the lowest in the cell. Where hops were searched, it then settled, step by step, into any lower minimum that it reaches with its charge kept, either over less than 0.2 eV or, if that minimum is no hop away, by a way no higher than its lowest hop. The film wasn't annealed about it. No atom comes or goes, and charge 0 is the perfect film. At +2 two O are bonded, as a peroxide. The first starts lay within about 3.5 Å of the chosen O, and were followed wherever they relaxed to. At +1 one hole is trapped, within 4.2 Å of the chosen O, and may lie on other atoms. A single hole counts as trapped if two atoms have at least 0.45 of its spin in r²SCAN, by Hirshfeld's moments. r²SCAN tends to spread a hole, and to distort the film too little about it. It may find none where a hybrid would, and the hybrids' single points may bind one too weakly. That, or a missed form, would make the correlation energy U too low. So a hole was also relaxed in HSE06 directly, with the metals pushed back from one O near the defect, and the spin set there. It began from r²SCAN's lowest minimum, or from the form with no hole, and r²SCAN's starts may include its result. In \"HSE06, relaxed\", levels and comparisons between sites take the lower of the two forms, unless that hole went over 4.2 Å away. Where it's over 0.1 eV the lower, those comparisons leave out the other methods' values that involve this charge, as a film's means always do. They leave out those values in every method where HSE06's hole didn't stay at the defect, and r²SCAN's lies over 0.2 eV above one that spread or went elsewhere. A formation energy has the Fermi level at the same method's conduction edge and has Kumagai and Oba's correction for a charge's images. A level (q/q′) is the Fermi level at which those charges' lowest forms tie. Unless they say otherwise, levels are counted from the same method's conduction edge in the perfect cell, with its atoms at rest, so a positive one is in the band. The valence edge is that cell's highest filled level, and a level under it means that the holes would rather be in the band. Two charges' forms may lie at different places, and what is calculated from both then includes the energy of that move. A site that has no such form, as one that traps nothing, has no value. Two sites that lead to one form count once. The methods share their sites, so they can agree on a difference that is only the sites' scatter. At 30 sites of ten such defects in three compositions, r²SCAN's search was repeated with up to twice the starts and other random shakes. Of their 55 forms, 51 kept their energy within 0.05 eV. The other four differed by 0.3 to 0.5 eV (20 to 35% of r²SCAN's mean gap), two each way, so a search can miss a lower form. In cells four times as large, relaxed again in r²SCAN at the lower cutoff and with no new search, 55 formation energies moved by 0.13 eV, and 39 levels by 0.12 (root mean squares; both about 9% of that gap). Those of charged added O, of two holes and of two trapped electrons moved by up to 0.5. One lone hole spread further there. At the same structures, 16 r²SCAN levels differed in VASP by 0.04 eV, and 47 formation energies by 0.08 (root mean squares; 3 and 6% of that gap). From each method's conduction edge, 27 two-electron levels of added O, and of N, F or Cl in an O's place, lay on average 0.60 eV higher in r²SCAN than in the RPA with G₀W₀'s edge, and 0.42 higher in HSE06 (20 and 14% of G₀W₀'s gap). DD-PBE0's and HISS's differed from the RPA's by 2 and 4% of it (root mean squares). No energy or level of this defect in an amorphous film was compared with a measurement, so those and their trends with composition are unchecked. We found no sound measured energy of a peroxide of In, Ga or Zn. In crystals, the enthalpies of making Li₂O₂, SrO₂ and BaO₂ from their metals' oxides and O₂ were compared with measured ones, at 298 K and with r²SCAN's harmonic modes. HSE06's were too high by 0.29 eV for each added O (a root mean square; 49% of their size), which misses our bar of 0.2 eV, DD-PBE0's by 49%, HISS's by 41% and r²SCAN's by 27%. HSE06's changes between metals were off by 17% of the measured changes, within our bar of 50%. In crystalline β-Ga₂O₃ a spin resonance is put down to a hole that traps itself on one O, though that is disputed. r²SCAN's search found none there, which is a miss. HSE06's direct relaxation was added after that, and so doesn't count, but traps one, with its level 0.14 eV (3% of the gap) over the valence edge. HSE06's gap of amorphous InGaZnO₄ is 21% under measured ones, and DD-PBE0's and HISS's are 8 to 9% over."], "members": [{"member": "In:Ga:Zn = 0:1:0, cooled at 10 K/ps", "note": "Over 8 of 8 sites, with a standard error of about 0.06.", "HSE06, relaxed": 0.78}, {"member": "In:Ga:Zn = 0:5:1, cooled at 10 K/ps", "note": "Over 8 of 8 sites, with a standard error of about 0.08.", "HSE06, relaxed": 0.59}, {"member": "In:Ga:Zn = 0:2:1, cooled at 10 K/ps", "note": "Over 8 of 8 sites, with a standard error of about 0.02.", "HSE06, relaxed": 0.41}, {"member": "In:Ga:Zn = 0:1:1, cooled at 10 K/ps", "note": "Over 8 of 8 sites, with a standard error of about 0.05.", "HSE06, relaxed": 0.43}, {"member": "In:Ga:Zn = 0:1:2, cooled at 30 K/ps", "note": "Over 6 of 7 sites, with a standard error of about 0.05.", "HSE06, relaxed": 0.38}, {"member": "In:Ga:Zn = 0:1:5, cooled at 30 K/ps", "note": "Over 7 of 7 sites, with a standard error of about 0.06.", "HSE06, relaxed": 0.36}]}, {"quantity": "the mean over sites of the correlation energy U, which is the second electron's level less the first's, in eV", "methods_and_checks": ["Plane-wave PAW DFT in our DFT code, in periodic amorphous cells of about 72 metal atoms that a learned potential quenched and r²SCAN relaxed. r²SCAN found the structures, and the hybrids are single points there. DD-PBE0 has 1/ε∞ of exact exchange, and HISS is a double range-separated hybrid. Each site is an O that was chosen for having the largest share of its cell's highest filled level in r²SCAN. \"HSE06, relaxed\" is no single point, but has each structure converged again in HSE06. At each charge DFT relaxed starting structures about the site. Where a first round of those gave a form of the wanted sort, with an even number of electrons, a learned potential proposed more. The lowest form of that sort was taken, which needn't be the lowest in the cell. Where hops were searched, it then settled, step by step, into any lower minimum that it reaches with its charge kept, either over less than 0.2 eV or, if that minimum is no hop away, by a way no higher than its lowest hop. The film wasn't annealed about it. No atom comes or goes, and charge 0 is the perfect film. At +2 two O are bonded, as a peroxide. The first starts lay within about 3.5 Å of the chosen O, and were followed wherever they relaxed to. At +1 one hole is trapped, within 4.2 Å of the chosen O, and may lie on other atoms. A single hole counts as trapped if two atoms have at least 0.45 of its spin in r²SCAN, by Hirshfeld's moments. r²SCAN tends to spread a hole, and to distort the film too little about it. It may find none where a hybrid would, and the hybrids' single points may bind one too weakly. That, or a missed form, would make the correlation energy U too low. So a hole was also relaxed in HSE06 directly, with the metals pushed back from one O near the defect, and the spin set there. It began from r²SCAN's lowest minimum, or from the form with no hole, and r²SCAN's starts may include its result. In \"HSE06, relaxed\", levels and comparisons between sites take the lower of the two forms, unless that hole went over 4.2 Å away. Where it's over 0.1 eV the lower, those comparisons leave out the other methods' values that involve this charge, as a film's means always do. They leave out those values in every method where HSE06's hole didn't stay at the defect, and r²SCAN's lies over 0.2 eV above one that spread or went elsewhere. A formation energy has the Fermi level at the same method's conduction edge and has Kumagai and Oba's correction for a charge's images. A level (q/q′) is the Fermi level at which those charges' lowest forms tie. Unless they say otherwise, levels are counted from the same method's conduction edge in the perfect cell, with its atoms at rest, so a positive one is in the band. The valence edge is that cell's highest filled level, and a level under it means that the holes would rather be in the band. Two charges' forms may lie at different places, and what is calculated from both then includes the energy of that move. A site that has no such form, as one that traps nothing, has no value. Two sites that lead to one form count once. The methods share their sites, so they can agree on a difference that is only the sites' scatter. At 30 sites of ten such defects in three compositions, r²SCAN's search was repeated with up to twice the starts and other random shakes. Of their 55 forms, 51 kept their energy within 0.05 eV. The other four differed by 0.3 to 0.5 eV (20 to 35% of r²SCAN's mean gap), two each way, so a search can miss a lower form. In cells four times as large, relaxed again in r²SCAN at the lower cutoff and with no new search, 55 formation energies moved by 0.13 eV, and 39 levels by 0.12 (root mean squares; both about 9% of that gap). Those of charged added O, of two holes and of two trapped electrons moved by up to 0.5. One lone hole spread further there. At the same structures, 16 r²SCAN levels differed in VASP by 0.04 eV, and 47 formation energies by 0.08 (root mean squares; 3 and 6% of that gap). From each method's conduction edge, 27 two-electron levels of added O, and of N, F or Cl in an O's place, lay on average 0.60 eV higher in r²SCAN than in the RPA with G₀W₀'s edge, and 0.42 higher in HSE06 (20 and 14% of G₀W₀'s gap). DD-PBE0's and HISS's differed from the RPA's by 2 and 4% of it (root mean squares). No energy or level of this defect in an amorphous film was compared with a measurement, so those and their trends with composition are unchecked. We found no sound measured energy of a peroxide of In, Ga or Zn. In crystals, the enthalpies of making Li₂O₂, SrO₂ and BaO₂ from their metals' oxides and O₂ were compared with measured ones, at 298 K and with r²SCAN's harmonic modes. HSE06's were too high by 0.29 eV for each added O (a root mean square; 49% of their size), which misses our bar of 0.2 eV, DD-PBE0's by 49%, HISS's by 41% and r²SCAN's by 27%. HSE06's changes between metals were off by 17% of the measured changes, within our bar of 50%. In crystalline β-Ga₂O₃ a spin resonance is put down to a hole that traps itself on one O, though that is disputed. r²SCAN's search found none there, which is a miss. HSE06's direct relaxation was added after that, and so doesn't count, but traps one, with its level 0.14 eV (3% of the gap) over the valence edge. HSE06's gap of amorphous InGaZnO₄ is 21% under measured ones, and DD-PBE0's and HISS's are 8 to 9% over."], "members": [{"member": "In:Ga:Zn = 0:1:0, cooled at 10 K/ps", "note": "Over 8 of 8 sites, with a standard error of about 0.14.", "HSE06, relaxed": -0.69}, {"member": "In:Ga:Zn = 0:5:1, cooled at 10 K/ps", "note": "Over 8 of 8 sites, with a standard error of about 0.18.", "HSE06, relaxed": -0.59}, {"member": "In:Ga:Zn = 0:2:1, cooled at 10 K/ps", "note": "Over 8 of 8 sites, with a standard error of about 0.13.", "HSE06, relaxed": -0.58}, {"member": "In:Ga:Zn = 0:1:1, cooled at 10 K/ps", "note": "Over 8 of 8 sites, with a standard error of about 0.15.", "HSE06, relaxed": -0.64}, {"member": "In:Ga:Zn = 0:1:2, cooled at 30 K/ps", "note": "Over 6 of 7 sites, with a standard error of about 0.22.", "HSE06, relaxed": -0.36}, {"member": "In:Ga:Zn = 0:1:5, cooled at 30 K/ps", "note": "Over 7 of 7 sites, with a standard error of about 0.20.", "HSE06, relaxed": -0.73}]}, {"quantity": "the mean over sites of the formation energy at charge +2, in eV", "methods_and_checks": ["Plane-wave PAW DFT in our DFT code, in periodic amorphous cells of about 72 metal atoms that a learned potential quenched and r²SCAN relaxed. r²SCAN found the structures, and the hybrids are single points there. DD-PBE0 has 1/ε∞ of exact exchange, and HISS is a double range-separated hybrid. Each site is an O that was chosen for having the largest share of its cell's highest filled level in r²SCAN. \"HSE06, relaxed\" is no single point, but has each structure converged again in HSE06. At each charge DFT relaxed starting structures about the site. Where a first round of those gave a form of the wanted sort, with an even number of electrons, a learned potential proposed more. The lowest form of that sort was taken, which needn't be the lowest in the cell. Where hops were searched, it then settled, step by step, into any lower minimum that it reaches with its charge kept, either over less than 0.2 eV or, if that minimum is no hop away, by a way no higher than its lowest hop. The film wasn't annealed about it. No atom comes or goes, and charge 0 is the perfect film. At +2 two O are bonded, as a peroxide. The first starts lay within about 3.5 Å of the chosen O, and were followed wherever they relaxed to. At +1 one hole is trapped, within 4.2 Å of the chosen O, and may lie on other atoms. A single hole counts as trapped if two atoms have at least 0.45 of its spin in r²SCAN, by Hirshfeld's moments. r²SCAN tends to spread a hole, and to distort the film too little about it. It may find none where a hybrid would, and the hybrids' single points may bind one too weakly. That, or a missed form, would make the correlation energy U too low. So a hole was also relaxed in HSE06 directly, with the metals pushed back from one O near the defect, and the spin set there. It began from r²SCAN's lowest minimum, or from the form with no hole, and r²SCAN's starts may include its result. In \"HSE06, relaxed\", levels and comparisons between sites take the lower of the two forms, unless that hole went over 4.2 Å away. Where it's over 0.1 eV the lower, those comparisons leave out the other methods' values that involve this charge, as a film's means always do. They leave out those values in every method where HSE06's hole didn't stay at the defect, and r²SCAN's lies over 0.2 eV above one that spread or went elsewhere. A formation energy has the Fermi level at the same method's conduction edge and has Kumagai and Oba's correction for a charge's images. A level (q/q′) is the Fermi level at which those charges' lowest forms tie. Unless they say otherwise, levels are counted from the same method's conduction edge in the perfect cell, with its atoms at rest, so a positive one is in the band. The valence edge is that cell's highest filled level, and a level under it means that the holes would rather be in the band. Two charges' forms may lie at different places, and what is calculated from both then includes the energy of that move. A site that has no such form, as one that traps nothing, has no value. Two sites that lead to one form count once. The methods share their sites, so they can agree on a difference that is only the sites' scatter. At 30 sites of ten such defects in three compositions, r²SCAN's search was repeated with up to twice the starts and other random shakes. Of their 55 forms, 51 kept their energy within 0.05 eV. The other four differed by 0.3 to 0.5 eV (20 to 35% of r²SCAN's mean gap), two each way, so a search can miss a lower form. In cells four times as large, relaxed again in r²SCAN at the lower cutoff and with no new search, 55 formation energies moved by 0.13 eV, and 39 levels by 0.12 (root mean squares; both about 9% of that gap). Those of charged added O, of two holes and of two trapped electrons moved by up to 0.5. One lone hole spread further there. At the same structures, 16 r²SCAN levels differed in VASP by 0.04 eV, and 47 formation energies by 0.08 (root mean squares; 3 and 6% of that gap). From each method's conduction edge, 27 two-electron levels of added O, and of N, F or Cl in an O's place, lay on average 0.60 eV higher in r²SCAN than in the RPA with G₀W₀'s edge, and 0.42 higher in HSE06 (20 and 14% of G₀W₀'s gap). DD-PBE0's and HISS's differed from the RPA's by 2 and 4% of it (root mean squares). No energy or level of this defect in an amorphous film was compared with a measurement, so those and their trends with composition are unchecked. We found no sound measured energy of a peroxide of In, Ga or Zn. In crystals, the enthalpies of making Li₂O₂, SrO₂ and BaO₂ from their metals' oxides and O₂ were compared with measured ones, at 298 K and with r²SCAN's harmonic modes. HSE06's were too high by 0.29 eV for each added O (a root mean square; 49% of their size), which misses our bar of 0.2 eV, DD-PBE0's by 49%, HISS's by 41% and r²SCAN's by 27%. HSE06's changes between metals were off by 17% of the measured changes, within our bar of 50%. In crystalline β-Ga₂O₃ a spin resonance is put down to a hole that traps itself on one O, though that is disputed. r²SCAN's search found none there, which is a miss. HSE06's direct relaxation was added after that, and so doesn't count, but traps one, with its level 0.14 eV (3% of the gap) over the valence edge. HSE06's gap of amorphous InGaZnO₄ is 21% under measured ones, and DD-PBE0's and HISS's are 8 to 9% over."], "members": [{"member": "In:Ga:Zn = 0:1:0, cooled at 10 K/ps", "note": "Over 8 of 8 sites, with a standard error of about 0.15.", "r²SCAN": 4.38, "HSE06": 4.85, "DD-PBE0": 5.95, "HISS": 5.78, "HSE06, relaxed": 4.89}, {"member": "In:Ga:Zn = 0:5:1, cooled at 10 K/ps", "note": "Over 8 of 8 sites, with a standard error of about 0.08.", "r²SCAN": 4.62, "HSE06": 5.11, "DD-PBE0": 6.25, "HISS": 6.06, "HSE06, relaxed": 5.14}, {"member": "In:Ga:Zn = 0:2:1, cooled at 10 K/ps", "note": "Over 8 of 8 sites, with a standard error of about 0.12.", "r²SCAN": 4.27, "HSE06": 4.82, "DD-PBE0": 6.0, "HISS": 5.79, "HSE06, relaxed": 4.85}, {"member": "In:Ga:Zn = 0:1:1, cooled at 10 K/ps", "note": "Over 8 of 8 sites, with a standard error of about 0.17.", "r²SCAN": 3.91, "HSE06": 4.42, "DD-PBE0": 5.51, "HISS": 5.35, "HSE06, relaxed": 4.43}, {"member": "In:Ga:Zn = 0:1:2, cooled at 30 K/ps", "note": "Over 7 of 7 sites, with a standard error of about 0.21.", "r²SCAN": 3.79, "HSE06": 4.33, "DD-PBE0": 5.36, "HISS": 5.16, "HSE06, relaxed": 4.33}, {"member": "In:Ga:Zn = 0:1:5, cooled at 30 K/ps", "note": "Over 7 of 7 sites, with a standard error of about 0.15.", "r²SCAN": 3.13, "HSE06": 3.66, "DD-PBE0": 4.6, "HISS": 4.56, "HSE06, relaxed": 3.67}], "agreement": {"margin": 0.29, "all methods": {"on_each_member's_sign": {"agree": 6, "disagree": 0}, "on_each_pair's_order": {"agree": 11, "disagree": 0, "too_close_to_tell": 4}}, "HSE06 against r²SCAN": {"on_each_member's_sign": {"agree": 6, "disagree": 0}, "on_each_pair's_order": {"agree": 11, "disagree": 0, "too_close_to_tell": 4}, "mean_difference": 0.515, "mean_absolute_difference_as_percent_of_the_mean_size": 12.8, "mean_absolute_difference_in_changes_between_members_as_percent_of_their_mean_size": 5.9}, "DD-PBE0 against r²SCAN": {"on_each_member's_sign": {"agree": 6, "disagree": 0}, "on_each_pair's_order": {"agree": 11, "disagree": 0, "too_close_to_tell": 4}, "mean_difference": 1.59, "mean_absolute_difference_as_percent_of_the_mean_size": 39.7, "mean_absolute_difference_in_changes_between_members_as_percent_of_their_mean_size": 15.8}, "HISS against r²SCAN": {"on_each_member's_sign": {"agree": 6, "disagree": 0}, "on_each_pair's_order": {"agree": 11, "disagree": 0, "too_close_to_tell": 4}, "mean_difference": 1.43, "mean_absolute_difference_as_percent_of_the_mean_size": 35.7, "mean_absolute_difference_in_changes_between_members_as_percent_of_their_mean_size": 9.2}, "HSE06, relaxed against r²SCAN": {"on_each_member's_sign": {"agree": 6, "disagree": 0}, "on_each_pair's_order": {"agree": 11, "disagree": 0, "too_close_to_tell": 4}, "mean_difference": 0.535, "mean_absolute_difference_as_percent_of_the_mean_size": 13.3, "mean_absolute_difference_in_changes_between_members_as_percent_of_their_mean_size": 4.5}}}, {"quantity": "the mean over sites of the formation energy at charge +1, in eV", "methods_and_checks": ["Plane-wave PAW DFT in our DFT code, in periodic amorphous cells of about 72 metal atoms that a learned potential quenched and r²SCAN relaxed. r²SCAN found the structures, and the hybrids are single points there. DD-PBE0 has 1/ε∞ of exact exchange, and HISS is a double range-separated hybrid. Each site is an O that was chosen for having the largest share of its cell's highest filled level in r²SCAN. \"HSE06, relaxed\" is no single point, but has each structure converged again in HSE06. At each charge DFT relaxed starting structures about the site. Where a first round of those gave a form of the wanted sort, with an even number of electrons, a learned potential proposed more. The lowest form of that sort was taken, which needn't be the lowest in the cell. Where hops were searched, it then settled, step by step, into any lower minimum that it reaches with its charge kept, either over less than 0.2 eV or, if that minimum is no hop away, by a way no higher than its lowest hop. The film wasn't annealed about it. No atom comes or goes, and charge 0 is the perfect film. At +2 two O are bonded, as a peroxide. The first starts lay within about 3.5 Å of the chosen O, and were followed wherever they relaxed to. At +1 one hole is trapped, within 4.2 Å of the chosen O, and may lie on other atoms. A single hole counts as trapped if two atoms have at least 0.45 of its spin in r²SCAN, by Hirshfeld's moments. r²SCAN tends to spread a hole, and to distort the film too little about it. It may find none where a hybrid would, and the hybrids' single points may bind one too weakly. That, or a missed form, would make the correlation energy U too low. So a hole was also relaxed in HSE06 directly, with the metals pushed back from one O near the defect, and the spin set there. It began from r²SCAN's lowest minimum, or from the form with no hole, and r²SCAN's starts may include its result. In \"HSE06, relaxed\", levels and comparisons between sites take the lower of the two forms, unless that hole went over 4.2 Å away. Where it's over 0.1 eV the lower, those comparisons leave out the other methods' values that involve this charge, as a film's means always do. They leave out those values in every method where HSE06's hole didn't stay at the defect, and r²SCAN's lies over 0.2 eV above one that spread or went elsewhere. A formation energy has the Fermi level at the same method's conduction edge and has Kumagai and Oba's correction for a charge's images. A level (q/q′) is the Fermi level at which those charges' lowest forms tie. Unless they say otherwise, levels are counted from the same method's conduction edge in the perfect cell, with its atoms at rest, so a positive one is in the band. The valence edge is that cell's highest filled level, and a level under it means that the holes would rather be in the band. Two charges' forms may lie at different places, and what is calculated from both then includes the energy of that move. A site that has no such form, as one that traps nothing, has no value. Two sites that lead to one form count once. The methods share their sites, so they can agree on a difference that is only the sites' scatter. At 30 sites of ten such defects in three compositions, r²SCAN's search was repeated with up to twice the starts and other random shakes. Of their 55 forms, 51 kept their energy within 0.05 eV. The other four differed by 0.3 to 0.5 eV (20 to 35% of r²SCAN's mean gap), two each way, so a search can miss a lower form. In cells four times as large, relaxed again in r²SCAN at the lower cutoff and with no new search, 55 formation energies moved by 0.13 eV, and 39 levels by 0.12 (root mean squares; both about 9% of that gap). Those of charged added O, of two holes and of two trapped electrons moved by up to 0.5. One lone hole spread further there. At the same structures, 16 r²SCAN levels differed in VASP by 0.04 eV, and 47 formation energies by 0.08 (root mean squares; 3 and 6% of that gap). From each method's conduction edge, 27 two-electron levels of added O, and of N, F or Cl in an O's place, lay on average 0.60 eV higher in r²SCAN than in the RPA with G₀W₀'s edge, and 0.42 higher in HSE06 (20 and 14% of G₀W₀'s gap). DD-PBE0's and HISS's differed from the RPA's by 2 and 4% of it (root mean squares). No energy or level of this defect in an amorphous film was compared with a measurement, so those and their trends with composition are unchecked. We found no sound measured energy of a peroxide of In, Ga or Zn. In crystals, the enthalpies of making Li₂O₂, SrO₂ and BaO₂ from their metals' oxides and O₂ were compared with measured ones, at 298 K and with r²SCAN's harmonic modes. HSE06's were too high by 0.29 eV for each added O (a root mean square; 49% of their size), which misses our bar of 0.2 eV, DD-PBE0's by 49%, HISS's by 41% and r²SCAN's by 27%. HSE06's changes between metals were off by 17% of the measured changes, within our bar of 50%. In crystalline β-Ga₂O₃ a spin resonance is put down to a hole that traps itself on one O, though that is disputed. r²SCAN's search found none there, which is a miss. HSE06's direct relaxation was added after that, and so doesn't count, but traps one, with its level 0.14 eV (3% of the gap) over the valence edge. HSE06's gap of amorphous InGaZnO₄ is 21% under measured ones, and DD-PBE0's and HISS's are 8 to 9% over."], "members": [{"member": "In:Ga:Zn = 0:1:0, cooled at 10 K/ps", "note": "Over 8 of 8 sites, with a standard error of about 0.08.", "HSE06, relaxed": 2.79}, {"member": "In:Ga:Zn = 0:5:1, cooled at 10 K/ps", "note": "Over 8 of 8 sites, with a standard error of about 0.10.", "HSE06, relaxed": 2.86}, {"member": "In:Ga:Zn = 0:2:1, cooled at 10 K/ps", "note": "Over 8 of 8 sites, with a standard error of about 0.07.", "HSE06, relaxed": 2.71}, {"member": "In:Ga:Zn = 0:1:1, cooled at 10 K/ps", "note": "Over 8 of 8 sites, with a standard error of about 0.10.", "HSE06, relaxed": 2.54}, {"member": "In:Ga:Zn = 0:1:2, cooled at 30 K/ps", "note": "Over 6 of 7 sites, with a standard error of about 0.06.", "HSE06, relaxed": 2.41}, {"member": "In:Ga:Zn = 0:1:5, cooled at 30 K/ps", "note": "Over 7 of 7 sites, with a standard error of about 0.06.", "HSE06, relaxed": 2.2}]}]}